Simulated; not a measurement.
{"material": "amorphous SiO₂/largely crystalline HfO₂ with an oxide layer of 75% Al and 25% Sc", "family": "dipole layers between amorphous silica and largely crystalline hafnia", "design": {"dopant": "Sc", "codopant": "Al", "share": 75}, "added_cations_1e14_per_cm2": {"Al": 5.44, "Sc": 1.81}, "method": "Learned potentials made this structure. NEP89 quenched the two films, and PET-MAD relaxed them, and then, with every mass set to 25 u, melted the middle of the stack at 5000 K, held it at 3200 K for 4.5 ps, cooled it to 1400 K in 9 ps and then to 100 K, and relaxed it. r²SCAN at 500 eV (PAW, Γ point, dipole correction) then relaxed it for up to 12 steps, towards 0.12 eV/Å. Atoms tagged 0 stayed where the potentials put them, and those tagged 2 moved as one body. The undoped stacks' and crystalline oxides' values were calculated beforehand in the DFT code, with the same PAW files. A threshold shift is the vacuum step of a blank, which is the same stack with a layer of HfO₂, less this stack's.", "check_against_measurements": "This method missed its check: for six elements, differences between mean shifts were 0.32 V off, where 0.25 was allowed and predicting no change gives 0.44. That supports a large change's direction, and not its size. The other quantities are unchecked. Measured with Al alone, in other stacks: +40 mV for each 10¹⁴/cm² (Suarez-Segovia et al., IEEE Electron Device Letters), and +0.12 V for 0.56 nm of its oxide (Zheng et al., IEEE Transactions on Electron Devices, 2022). Measured with Sc alone, in other stacks: −0.05 V for a whole film of its oxide, with fixed charge taken out (Adachi et al., ECS Transactions 11(4), 157, 2007).", "limits": "There is no silicon channel, gate metal or fixed charge, and the layer was put at the interface by hand. The potentials have no explicit long-range electrostatics. PET-MAD's energies favour large dipoles more than r²SCAN's do, so it probably exaggerates differences between layers. The slab's free faces can set its gap. The melt's height is fixed by an assumed volume for each oxide, which the added thickness mostly repeats.", "note": "This is one small glass. Its step scatters from glass to glass by 0.6 to 1.2 V, depending on the layer, so only the mean of many is a prediction. A state's shares are as the DFT code divides it among the atoms, and another division would give other shares.", "zero_of_the_shifts": "The blank only adds HfO₂ to HfO₂, which should shift nothing, yet its vacuum step lies 0.26 ± 0.05 V from that of the stack with no layer, for an unknown cause. So the zero of these shifts is unsure by about that much, and those from the blank were mostly more negative than the measured ones.", "threshold_shift_of_all_cells_V": {"mean": 0.098, "standard_error": 0.076, "cells": 128, "mean_from_the_stack_with_no_layer": 0.363}, "r2SCAN": {"vacuum_step_hafnia_less_silica_eV": -2.233, "slab_gap_eV": 3.931, "highest_filled_state_shares": {"O": 0.96, "Si": 0.03, "Hf": 0.0, "Al": 0.01, "Sc": 0.0}, "lowest_empty_state_shares": {"O": 0.4, "Si": 0.0, "Hf": 0.6, "Al": 0.0, "Sc": 0.0}, "threshold_shift_V": 0.714, "largest_force_left_eV_per_angstrom": 0.131, "dopants": {"Al": {"effective_coordination_number": 4.02, "oxygen_bond_angstrom": 1.785, "share_of_its_oxygens_on_Si": 0.45, "share_of_its_oxygens_on_Hf": 0.55}, "Sc": {"effective_coordination_number": 3.61, "oxygen_bond_angstrom": 2.052, "share_of_its_oxygens_on_Si": 0.43, "share_of_its_oxygens_on_Hf": 0.57}}, "Si_O_Si_bridges": 42, "oxygens_on_one_Si": 12, "O_O_bonds": 0}, "structure_from_the_learned_potentials": {"cell_angstrom": [10.5, 10.5, 29.0], "elements": "O Si O Si O O O Si O O Si Si O O Si Si O Si O Si O O O O O O Si O O Si Si O Si O O O O O O O O O Si O Si Si Si Si O O O O O O O O Si Si O O O O Si Si O O Si O O O O Si O O Hf O Hf O O O O O O O Hf Hf O Hf O O O O O O O O O O O Hf O Hf O O O Hf Hf O Hf O Hf O O O O Hf O O O O O Hf Hf Hf O Hf O Hf O O O O O Hf Hf O Hf Hf Hf O Hf O Hf O O O Al O Al Al Al O O O O O Sc O Al Al O Sc O O", "tags": "10011010111001110001011000111001110010000001100101111000100010110011111012112111111111122212211122222221211122212221212122211111222121122221112211111111111111111111", "positions_angstrom": [[6.179, 1.186, 12.463], [8.084, 5.656, 6.815], [2.458, 1.23, 8.011], [3.173, 0.99, 13.641], [4.277, 6.072, 10.105], [4.621, 7.228, 5.72], [2.298, 3.06, 10.102], [8.967, 0.831, 7.399], [3.942, 6.956, 12.432], [5.57, 8.171, 10.622], [2.15, 2.968, 11.715], [7.81, 8.662, 7.017], [7.625, 8.585, 8.65], [8.366, 8.621, 13.11], [2.469, 6.178, 12.217], [6.515, 9.137, 9.739], [8.011, 5.58, 8.444], [2.859, 3.557, 5.982], [8.404, 7.239, 6.488], [7.533, 4.873, 11.973], [5.014, 1.647, 7.458], [8.218, 4.708, 13.411], [8.624, 1.75, 11.645], [6.356, 9.006, 6.385], [0.539, 3.223, 8.18], [4.599, 8.04, 8.183], [6.021, 1.114, 14.06], [8.71, 4.954, 10.835], [6.406, 6.062, 11.924], [5.016, 5.669, 6.134], [3.93, 6.607, 8.61], [7.431, 9.781, 10.89], [1.241, 7.374, 9.476], [2.535, 4.532, 12.198], [9.648, 1.973, 6.451], [4.716, 5.544, 7.712], [0.798, 0.902, 10.843], [10.43, 6.488, 9.167], [6.643, 5.344, 6.05], [5.637, 10.237, 8.973], [2.336, 6.854, 8.368], [2.965, 3.714, 7.594], [6.07, 1.26, 8.605], [6.665, 3.574, 11.768], [5.13, 6.793, 11.293], [10.417, 3.417, 6.661], [4.815, 8.59, 6.654], [8.521, 5.142, 14.928], [9.85, 0.458, 8.694], [8.471, 7.373, 10.69], [10.076, 0.227, 13.813], [1.306, 3.639, 16.234], [1.729, 6.924, 10.977], [3.967, 4.629, 5.387], [7.546, 1.38, 7.958], [0.984, 8.976, 9.259], [8.53, 8.762, 11.539], [3.644, 0.997, 6.869], [3.87, 9.921, 6.439], [9.304, 4.615, 6.43], [3.208, 1.851, 12.244], [1.226, 3.705, 5.678], [8.92, 6.13, 9.728], [7.048, 2.046, 11.43], [8.76, 9.914, 6.612], [3.258, 1.998, 5.622], [0.167, 10.247, 9.915], [5.63, 4.462, 17.094], [6.259, 2.004, 9.994], [7.416, 6.277, 15.273], [1.792, 6.422, 13.663], [2.073, 2.758, 8.546], [2.853, 2.277, 17.782], [3.227, 9.138, 21.791], [8.672, 3.621, 18.148], [6.636, 10.048, 17.839], [1.474, 8.024, 22.077], [1.504, 7.804, 19.971], [8.701, 10.431, 19.114], [4.993, 0.044, 19.646], [8.143, 3.938, 16.067], [10.157, 5.068, 18.139], [4.915, 2.569, 19.632], [3.105, 7.661, 17.931], [3.221, 1.073, 19.363], [3.157, 6.413, 19.514], [9.909, 9.478, 11.147], [10.225, 0.111, 23.179], [8.474, 4.208, 23.605], [4.973, 4.208, 23.613], [6.675, 7.426, 17.788], [8.476, 1.402, 23.554], [1.477, 9.462, 23.603], [4.08, 5.995, 15.083], [5.008, 5.32, 19.707], [1.432, 5.322, 19.83], [10.224, 9.138, 21.79], [8.474, 9.46, 23.605], [4.974, 6.651, 23.556], [3.226, 5.358, 23.181], [10.222, 1.361, 21.595], [3.227, 0.107, 23.182], [1.472, 6.652, 23.548], [8.46, 2.409, 19.923], [1.471, 1.404, 23.552], [10.265, 1.126, 19.555], [10.353, 6.653, 19.477], [10.299, 2.41, 18.042], [6.725, 0.109, 23.182], [3.227, 3.888, 21.791], [8.473, 2.773, 22.079], [4.947, 7.847, 19.873], [6.721, 3.889, 21.792], [3.226, 1.361, 21.599], [4.975, 9.459, 23.609], [1.398, 3.878, 18.343], [6.719, 6.612, 21.6], [3.18, 4.825, 18.155], [6.722, 9.14, 21.789], [1.515, 2.512, 19.978], [10.224, 6.61, 21.595], [8.473, 8.024, 22.079], [6.723, 5.357, 23.183], [1.632, 9.078, 17.625], [8.458, 7.637, 19.869], [8.352, 8.87, 17.771], [4.86, 8.257, 16.066], [4.917, 8.983, 18.086], [1.478, 4.21, 23.605], [3.226, 6.612, 21.598], [4.978, 1.402, 23.558], [3.388, 10.213, 17.756], [8.476, 6.649, 23.549], [5.656, 6.397, 16.111], [6.673, 6.458, 19.585], [10.226, 3.886, 21.79], [4.975, 8.021, 22.08], [1.476, 2.772, 22.078], [10.226, 5.358, 23.178], [1.591, 8.532, 15.643], [6.756, 1.045, 19.304], [8.962, 9.214, 15.983], [4.974, 2.771, 22.082], [6.723, 1.363, 21.598], [2.62, 2.09, 14.692], [0.744, 2.82, 12.597], [10.222, 1.313, 12.236], [7.827, 4.956, 19.28], [0.945, 10.034, 14.81], [8.567, 9.816, 14.378], [6.526, 3.158, 16.248], [1.113, 0.4, 16.365], [10.311, 8.108, 18.033], [4.574, 0.375, 14.178], [7.019, 2.303, 17.724], [2.239, 10.165, 13.631], [3.231, 7.697, 14.713], [7.219, 0.311, 14.708], [1.961, 1.96, 16.275], [4.694, 4.002, 18.569], [1.364, 10.478, 19.232], [1.206, 4.478, 14.415], [10.095, 5.349, 14.984], [5.885, 2.542, 14.824]]}, "structure_after_r2SCAN": {"cell_angstrom": [10.5, 10.5, 29.0], "elements": "O Si O Si O O O Si O O Si Si O O Si Si O Si O Si O O O O O O Si O O Si Si O Si O O O O O O O O O Si O Si Si Si Si O O O O O O O O Si Si O O O O Si Si O O Si O O O O Si O O Hf O Hf O O O O O O O Hf Hf O Hf O O O O O O O O O O O Hf O Hf O O O Hf Hf O Hf O Hf O O O O Hf O O O O O Hf Hf Hf O Hf O Hf O O O O O Hf Hf O Hf Hf Hf O Hf O Hf O O O Al O Al Al Al O O O O O Sc O Al Al O Sc O O", "tags": "10011010111001110001011000111001110010000001100101111000100010110011111012112111111111122212211122222221211122212221212122211111222121122221112211111111111111111111", "positions_angstrom": [[6.232, 1.265, 12.474], [8.084, 5.656, 6.815], [2.458, 1.23, 8.011], [3.08, 1.101, 13.63], [4.298, 6.088, 10.102], [4.621, 7.228, 5.72], [2.317, 3.172, 10.085], [8.967, 0.831, 7.399], [3.969, 7.101, 12.369], [5.592, 8.225, 10.605], [2.153, 3.117, 11.692], [7.81, 8.662, 7.017], [7.625, 8.585, 8.65], [8.404, 8.735, 13.091], [2.511, 6.35, 12.205], [6.546, 9.17, 9.732], [8.011, 5.58, 8.444], [2.859, 3.557, 5.982], [8.404, 7.239, 6.488], [7.497, 4.922, 11.918], [5.014, 1.647, 7.458], [8.154, 4.761, 13.37], [8.606, 1.899, 11.531], [6.356, 9.006, 6.385], [0.539, 3.223, 8.18], [4.599, 8.04, 8.183], [5.98, 1.21, 14.056], [8.703, 4.975, 10.821], [6.411, 6.135, 11.898], [5.016, 5.669, 6.134], [3.93, 6.607, 8.61], [7.475, 9.826, 10.865], [1.237, 7.387, 9.451], [2.528, 4.684, 12.241], [9.648, 1.973, 6.451], [4.716, 5.544, 7.712], [0.786, 0.972, 10.789], [10.43, 6.488, 9.167], [6.643, 5.344, 6.05], [5.637, 10.237, 8.973], [2.336, 6.854, 8.368], [2.965, 3.714, 7.594], [6.07, 1.26, 8.605], [6.585, 3.654, 11.711], [5.142, 6.857, 11.258], [10.417, 3.417, 6.661], [4.815, 8.59, 6.654], [8.487, 5.507, 14.749], [9.85, 0.458, 8.694], [8.492, 7.398, 10.693], [10.019, 0.524, 13.687], [1.318, 4.011, 16.009], [1.738, 6.996, 10.951], [3.967, 4.629, 5.387], [7.546, 1.38, 7.958], [0.984, 8.976, 9.259], [8.573, 8.803, 11.512], [3.644, 0.997, 6.869], [3.87, 9.921, 6.439], [9.304, 4.615, 6.43], [3.132, 1.922, 12.207], [1.226, 3.705, 5.678], [8.92, 6.15, 9.717], [7.02, 2.135, 11.386], [8.76, 9.914, 6.612], [3.258, 1.998, 5.622], [0.186, 10.266, 9.902], [5.675, 4.918, 16.875], [6.21, 2.029, 9.98], [7.379, 6.658, 14.992], [1.802, 6.691, 13.61], [2.073, 2.758, 8.546], [2.84, 2.736, 17.604], [3.249, 9.742, 21.574], [8.712, 4.188, 18.001], [6.706, 10.553, 17.663], [1.497, 8.628, 21.859], [1.528, 8.342, 19.705], [8.779, 10.993, 18.886], [5.061, 0.617, 19.448], [8.147, 4.377, 15.958], [10.24, 5.562, 17.795], [4.879, 3.154, 19.491], [3.221, 8.12, 17.788], [3.27, 1.608, 19.207], [3.184, 6.896, 19.329], [9.958, 9.492, 11.136], [10.248, 0.715, 22.962], [8.496, 4.812, 23.388], [4.995, 4.812, 23.396], [6.82, 7.922, 17.542], [8.499, 2.006, 23.337], [1.5, 10.066, 23.386], [4.06, 6.488, 15.005], [5.134, 5.872, 19.425], [1.421, 5.86, 19.588], [10.247, 9.742, 21.573], [8.496, 10.064, 23.388], [4.997, 7.255, 23.338], [3.249, 5.962, 22.964], [10.244, 1.965, 21.377], [3.249, 0.711, 22.965], [1.494, 7.256, 23.331], [8.499, 2.995, 19.739], [1.493, 2.008, 23.334], [10.33, 1.687, 19.358], [10.249, 7.048, 19.253], [10.282, 2.955, 17.834], [6.748, 0.713, 22.964], [3.25, 4.492, 21.573], [8.496, 3.377, 21.862], [5.053, 8.408, 19.674], [6.743, 4.493, 21.575], [3.249, 1.965, 21.382], [4.998, 10.063, 23.391], [1.44, 4.39, 18.088], [6.742, 7.216, 21.382], [3.227, 5.31, 17.98], [6.745, 9.744, 21.572], [1.514, 3.095, 19.77], [10.247, 7.214, 21.378], [8.496, 8.628, 21.862], [6.746, 5.961, 22.966], [1.66, 9.474, 17.715], [8.432, 8.331, 19.695], [8.427, 9.408, 17.561], [4.874, 8.75, 15.926], [4.962, 9.515, 17.88], [1.5, 4.814, 23.388], [3.248, 7.215, 21.38], [5.001, 2.006, 23.34], [3.378, 10.676, 17.664], [8.499, 7.253, 23.332], [5.666, 6.883, 15.921], [6.766, 7.046, 19.377], [10.248, 4.49, 21.573], [4.997, 8.625, 21.863], [1.499, 3.376, 21.861], [10.248, 5.962, 22.961], [1.534, 8.835, 15.769], [6.848, 1.532, 19.138], [9.3, 9.676, 15.785], [4.996, 3.375, 21.865], [6.746, 1.967, 21.38], [2.602, 2.27, 14.619], [0.707, 3.009, 12.486], [10.206, 1.512, 12.124], [8.234, 5.718, 19.228], [0.689, 10.266, 14.939], [8.56, 10.06, 14.21], [6.546, 3.554, 16.09], [1.019, 0.776, 16.392], [10.267, 8.534, 17.908], [4.509, 0.518, 14.119], [7.036, 2.828, 17.626], [2.13, 10.279, 13.775], [3.104, 8.186, 14.694], [7.103, 0.296, 14.72], [1.899, 2.302, 16.162], [4.747, 4.521, 18.36], [1.416, 11.016, 19.204], [1.1, 4.796, 14.21], [10.04, 5.788, 14.758], [5.93, 2.649, 14.814]]}, "run_times": ["melt and quench of 2 cells with the learned potential PET-MAD, 64 runs (164 atoms): 2,439 to 7,395 s each on 4 vCPUs (AMD EPYC, Intel Xeon).", "r²SCAN relaxation, 128 runs (164 atoms): 96 to 941 s each on 16 vCPUs (AMD EPYC, Intel Xeon).", "HSE06 single point, 4 runs (164 atoms): 360 to 808 s each on 16 vCPUs (AMD EPYC, Intel Xeon)."]}